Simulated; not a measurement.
{"material": "amorphous In₅₄Zn₄₆ oxide", "family": "amorphous oxide semiconductors", "design": {"base": "In", "second": "Zn", "second_percent": 46, "third": null, "third_percent": 0, "fourth": null, "fourth_percent": 0}, "nominal_atomic_percent": {"In": 23.79, "O": 55.95, "Zn": 20.26}, "method": "One cell of this glass, which learned potentials quenched from the melt and DFT then relaxed. One cell's values scatter about the glass's. Springs kept the hot anions from pairing. So fast a quench leaves more disorder than a real glass has, and the composition may really crystallise or unmix. VASP then calculated the cells in r²SCAN+rVV10 at one k-point, without spin. A cell counts as relaxed if no force is over 0.15 eV/Å. A learned potential proposes how the ions follow a strain or a field, and directions in which it slides are pinned. That can leave one cell's modulus a fifth too high. The moduli are Voigt's averages, an upper bound. Neighbours are counted within 1.32 times the cation's usual distance to its three nearest anions, and their means are over the cations. The mean bond length averages each kind of bond's median. The formation energy is from the elements' crystals and molecules, whose runs had their own cutoff and k-meshes, with no correction. The electrons' responses are plain r²SCAN's. ε∞ is from our DFT code, by perturbation theory on a 3×3×3 mesh, with the cells as VASP had relaxed them. The ions' part of κ is VASP's, with Born charges from a finite field at one k-point. The spectrum is VASP's, of independent electrons on a 3×3×3 mesh, with the empty bands raised by HSE06's shift. Tauc's line is fitted where α is 30,000 to 200,000 per cm, and no gap is given where it ends well below the cells' lowest transitions. The index is at 633 nm, from our DFT code's ε∞, with that spectrum's dispersion.", "check_against_measurements": {"summary": "Against measurements on dense films and bulk glasses of oxides and oxynitrides, this method's mean error, and its root-mean-square error in a change, were: density 1% low and 5% (45 cases); Young's modulus 18% low and 21% (29 cases); index 1% high and 3% (34 cases); dielectric constant κ 3% low and 37% (76 cases); Tauc gap 13% low and 23% (31 cases, and 1 with no value). Over amorphous materials of all sorts, they were 1% high and 2% for 50 bond lengths, and 1% high and 13% for 53 coordination numbers. No formation energy or thermal conductivity was compared. Those cases had ε∞ from VASP's finite field at one k-point, so the index and κ with our DFT code's ε∞ haven't been compared with measurements.", "properties": {"density": {"bar": "met", "least_change_taken_as_resolved": "12%"}, "Young's modulus": {"bar": "missed, with an error in a change of 21% (23% among films), against a bar of 11% and 64% for predicting no change", "least_change_taken_as_resolved": "26%"}, "refractive index": {"bar": "missed, with an error in a change of 4.1% among films, against a bar of 3.5% and 19% for predicting no change", "least_change_taken_as_resolved": "7%"}, "dielectric constant κ": {"bar": "missed, with an error in a change of 37% (45% among films), against a bar of 15% and 90% for predicting no change", "least_change_taken_as_resolved": "57%"}, "mean bond length": {"bar": "missed, with an error in a change of 2.7% among films, against a bar of 2% and 22% for predicting no change", "least_change_taken_as_resolved": "4%"}, "mean coordination number": {"bar": "missed, with an error in a change of 13% (15% among films), against a bar of 10% and 69% for predicting no change", "least_change_taken_as_resolved": "17%"}}}, "atoms_in_the_cell": {"In": 24, "O": 56, "Zn": 20}, "density_g_per_cm3": 6.344, "youngs_modulus_gpa": 88.904, "mean_coordination": 4.841, "mean_bond_length_angstrom": 2.084, "formation_energy_ev_per_atom": -1.657, "static_dielectric_constant": 13.947, "refractive_index": 2.226, "bulk_modulus_gpa": 92.355, "shear_modulus_gpa": 33.184, "electronic_dielectric_constant": 4.55, "hse06_gap_between_levels_at_gamma_ev": 1.862, "failures": [], "structure_from_the_learned_potential": {"cubic_cell_side_angstrom": 10.949, "positions_angstrom": {"In": [[4.579, 9.788, 9.998], [8.588, 6.082, 2.742], [0.015, 5.73, 7.028], [8.003, 3.199, 6.443], [6.66, 9.077, 2.36], [2.612, 1.508, 4.358], [1.816, 8.363, 5.691], [7.982, 3.331, 1.533], [9.77, 1.963, 8.604], [8.665, 8.385, 5.426], [9.597, 0.584, 3.658], [6.512, 7.207, 8.155], [9.029, 4.98, 9.658], [6.174, 6.171, 0.264], [6.437, 0.641, 4.608], [0.235, 0.096, 6.338], [3.09, 4.109, 1.518], [1.258, 10.271, 9.322], [3.125, 7.321, 8.455], [0.755, 5.914, 2.62], [5.316, 8.697, 5.555], [4.853, 1.099, 1.758], [7.345, 10.883, 7.565], [2.796, 2.021, 9.773]], "O": [[2.362, 10.618, 5.622], [4.867, 4.611, 0.381], [3.228, 0.198, 8.89], [7.604, 2.047, 8.213], [4.383, 8.862, 7.468], [3.579, 8.035, 4.523], [2.148, 3.461, 3.408], [5.729, 7.2, 2.051], [9.602, 7.244, 6.821], [1.019, 4.221, 0.871], [0.82, 9.288, 7.44], [5.798, 7.968, 10.053], [9.526, 3.048, 10.354], [2.177, 3.813, 8.945], [6.091, 3.752, 6.052], [5.441, 0.691, 6.538], [8.17, 5.303, 0.766], [10.526, 9.258, 9.957], [0.35, 1.525, 4.639], [10.149, 4.753, 3.335], [7.308, 4.389, 3.176], [5.276, 9.901, 3.809], [3.183, 2.665, 6.04], [4.738, 2.761, 8.938], [4.681, 5.929, 8.004], [10.734, 5.997, 9.148], [10.596, 10.296, 2.125], [7.181, 9.813, 5.758], [2.024, 8.89, 1.865], [7.925, 8.801, 8.299], [2.727, 8.804, 9.969], [9.546, 3.99, 7.555], [9.488, 1.893, 1.869], [4.39, 5.198, 4.485], [2.908, 0.395, 2.674], [10.172, 9.828, 4.876], [7.636, 0.003, 2.971], [6.305, 10.862, 9.433], [8.251, 1.708, 5.055], [6.523, 7.054, 6.062], [6.765, 1.826, 0.689], [2.815, 6.181, 10.201], [0.941, 4.278, 5.864], [8.031, 7.867, 3.551], [5.107, 2.01, 3.621], [3.549, 2.264, 0.714], [7.142, 5.605, 9.289], [1.111, 0.974, 10.823], [0.797, 1.458, 7.953], [9.452, 0.142, 7.616], [8.114, 9.488, 0.794], [1.932, 6.677, 6.924], [0.659, 7.327, 4.296], [10.268, 7.225, 1.798], [5.065, 10.113, 1.085], [2.756, 6.116, 2.116]], "Zn": [[6.293, 1.931, 9.719], [0.15, 8.758, 3.164], [8.185, 0.464, 1.135], [1.658, 3.049, 7.229], [4.205, 4.629, 9.438], [0.035, 2.528, 0.685], [3.501, 9.465, 3.008], [2.563, 7.556, 0.607], [9.998, 8.836, 0.757], [4.278, 6.684, 3.226], [4.879, 2.511, 7.026], [0.158, 3.399, 4.236], [1.2, 5.108, 10.085], [1.436, 10.811, 1.489], [9.963, 8.52, 8.281], [7.41, 9.277, 10.055], [5.262, 5.533, 6.199], [2.726, 4.465, 5.053], [5.735, 3.801, 4.039], [3.725, 10.748, 7.033]]}}, "structure_relaxed_by_dft": {"cubic_cell_side_angstrom": 10.908, "positions_angstrom": {"In": [[4.577, 9.748, 9.946], [8.531, 6.083, 2.736], [0.035, 5.685, 6.99], [7.993, 3.2, 6.432], [6.626, 9.063, 2.338], [2.615, 1.511, 4.335], [1.793, 8.303, 5.66], [7.983, 3.338, 1.529], [9.762, 1.952, 8.603], [8.627, 8.342, 5.426], [9.552, 0.56, 3.656], [6.491, 7.18, 8.115], [9.0, 4.973, 9.617], [6.156, 6.147, 0.262], [6.402, 0.653, 4.591], [0.253, 0.074, 6.319], [3.099, 4.102, 1.516], [1.249, 10.223, 9.288], [3.112, 7.297, 8.428], [0.741, 5.852, 2.6], [5.299, 8.672, 5.538], [4.835, 1.107, 1.729], [7.336, 10.854, 7.536], [2.75, 2.019, 9.715]], "O": [[2.361, 10.573, 5.593], [4.872, 4.576, 0.4], [3.222, 0.19, 8.87], [7.593, 2.056, 8.196], [4.386, 8.836, 7.461], [3.561, 8.003, 4.522], [2.131, 3.453, 3.374], [5.709, 7.183, 2.038], [9.549, 7.153, 6.784], [1.018, 4.234, 0.875], [0.836, 9.207, 7.42], [5.794, 7.938, 10.01], [9.497, 3.05, 10.339], [2.118, 3.812, 8.895], [6.088, 3.748, 6.021], [5.422, 0.698, 6.517], [8.149, 5.313, 0.748], [10.473, 9.222, 9.917], [0.351, 1.501, 4.631], [10.065, 4.702, 3.286], [7.256, 4.396, 3.149], [5.246, 9.873, 3.799], [3.174, 2.675, 6.007], [4.695, 2.756, 8.902], [4.665, 5.914, 7.967], [10.682, 6.051, 9.113], [10.536, 10.26, 2.131], [7.16, 9.789, 5.734], [1.981, 8.852, 1.895], [7.922, 8.752, 8.241], [2.715, 8.767, 9.95], [9.549, 3.969, 7.552], [9.467, 1.894, 1.888], [4.359, 5.18, 4.46], [2.887, 0.402, 2.652], [10.152, 9.758, 4.869], [7.588, 0.031, 2.951], [6.305, 10.823, 9.396], [8.228, 1.704, 5.047], [6.512, 7.029, 6.018], [6.748, 1.842, 0.688], [2.832, 6.144, 10.169], [0.908, 4.242, 5.805], [7.999, 7.876, 3.534], [5.047, 2.001, 3.607], [3.508, 2.254, 0.692], [7.108, 5.562, 9.23], [1.078, 0.97, 10.778], [0.832, 1.422, 7.948], [9.435, 0.163, 7.583], [8.09, 9.456, 0.791], [1.949, 6.61, 6.889], [0.636, 7.231, 4.299], [10.229, 7.188, 1.798], [5.037, 10.075, 1.074], [2.742, 6.103, 2.111]], "Zn": [[6.265, 1.946, 9.682], [0.152, 8.692, 3.157], [8.173, 0.474, 1.113], [1.634, 3.03, 7.176], [4.184, 4.618, 9.408], [0.05, 2.533, 0.719], [3.462, 9.448, 3.028], [2.564, 7.532, 0.625], [9.972, 8.805, 0.767], [4.257, 6.676, 3.212], [4.866, 2.525, 6.996], [0.121, 3.358, 4.187], [1.182, 5.123, 10.044], [1.41, 10.778, 1.489], [9.956, 8.373, 8.279], [7.424, 9.235, 10.002], [5.23, 5.511, 6.165], [2.691, 4.473, 5.023], [5.698, 3.784, 4.013], [3.71, 10.725, 7.011]]}}, "run_times": ["melt and quench on the learned potential PET-MAD-S 1.6, 6 runs (100 to 102 atoms): 5,627 to 13,929 s each on 4 vCPUs (AMD EPYC, Intel Xeon).", "r²SCAN response to a field in our DFT code, 4 runs (100 to 102 atoms): 29 to 33 s each on one H100."]}